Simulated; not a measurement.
{"material": "amorphous SiO₂/largely crystalline HfO₂ with an oxide layer of 75% Po and 25% Lu", "family": "dipole layers between amorphous silica and largely crystalline hafnia", "design": {"dopant": "Lu", "codopant": "Po", "share": 75}, "added_cations_1e14_per_cm2": {"Lu": 1.81, "Po": 5.44}, "method": "Learned potentials made this structure. NEP89 quenched the two films, and PET-MAD relaxed them, and then, with every mass set to 25 u, melted the middle of the stack at 5000 K, held it at 3200 K for 4.5 ps, cooled it to 1400 K in 9 ps and then to 100 K, and relaxed it. r²SCAN at 500 eV (PAW, Γ point, dipole correction) then relaxed it for up to 12 steps, towards 0.12 eV/Å. Atoms tagged 0 stayed where the potentials put them, and those tagged 2 moved as one body. The undoped stacks' and crystalline oxides' values were calculated beforehand in the DFT code, with the same PAW files. A threshold shift is the vacuum step of a blank, which is the same stack with a layer of HfO₂, less this stack's.", "check_against_measurements": "This method missed its check: for six elements, differences between mean shifts were 0.32 V off, where 0.25 was allowed and predicting no change gives 0.44. That supports a large change's direction, and not its size. The other quantities are unchecked. No measured shift was compared for Lu. No measured shift was compared for Po.", "limits": "There is no silicon channel, gate metal or fixed charge, and the layer was put at the interface by hand. The potentials have no explicit long-range electrostatics. PET-MAD's energies favour large dipoles more than r²SCAN's do, so it probably exaggerates differences between layers. The slab's free faces can set its gap. The melt's height is fixed by an assumed volume for each oxide, which the added thickness mostly repeats.", "note": "This is one small glass. Its step scatters from glass to glass by 0.6 to 1.2 V, depending on the layer, so only the mean of many is a prediction. A state's shares are as the DFT code divides it among the atoms, and another division would give other shares.", "zero_of_the_shifts": "The blank only adds HfO₂ to HfO₂, which should shift nothing, yet its vacuum step lies 0.26 ± 0.05 V from that of the stack with no layer, for an unknown cause. So the zero of these shifts is unsure by about that much, and those from the blank were mostly more negative than the measured ones.", "threshold_shift_of_all_cells_V": {"mean": -0.796, "standard_error": 0.071, "cells": 125, "mean_from_the_stack_with_no_layer": -0.527}, "r2SCAN": {"vacuum_step_hafnia_less_silica_eV": -1.963, "slab_gap_eV": 3.008, "highest_filled_state_shares": {"O": 0.9, "Si": 0.01, "Hf": 0.0, "Po": 0.04, "Lu": 0.04}, "lowest_empty_state_shares": {"O": 0.46, "Si": 0.04, "Hf": 0.01, "Po": 0.49, "Lu": 0.0}, "threshold_shift_V": 0.345, "largest_force_left_eV_per_angstrom": 0.105, "dopants": {"Lu": {"effective_coordination_number": 4.61, "oxygen_bond_angstrom": 2.172, "share_of_its_oxygens_on_Si": 0.5, "share_of_its_oxygens_on_Hf": 0.3}, "Po": {"effective_coordination_number": 3.7, "oxygen_bond_angstrom": 2.091, "share_of_its_oxygens_on_Si": 0.68, "share_of_its_oxygens_on_Hf": 0.23}}, "Si_O_Si_bridges": 38, "oxygens_on_one_Si": 21, "O_O_bonds": 0}, "structure_from_the_learned_potentials": {"cell_angstrom": [10.5, 10.5, 30.0], "elements": "O O O O O O Si Si O Si Si O Si Si O O O Si O O O O O Si O Si O O O O O O Si O O Si Si Si O Si O O O O Si O O O Si O O Si Si Si O Si O O O Si O Si O O O Si O O O Si O O O Hf O Hf O O Hf O O O O O Hf Hf O O O O O O Hf O Hf O O O O Hf O O O O O O Hf Hf Hf Hf O O Hf O O O Hf Hf O O O Hf O O O Hf Hf Hf O Hf O O O Hf Hf O O Hf O O O O O Hf Po Po O O Po O O O O O O Po O O O Lu Po O O Lu O O Po", "tags": "01001011010111000000111110000110010111011001010100001110001000111111111121122112221212221211211211112221111212112222212221212222212112111211211111111111111111111111111", "positions_angstrom": [[6.141, 8.973, 7.69], [0.902, 5.856, 12.008], [9.391, 1.949, 9.45], [10.166, 5.298, 6.644], [0.943, 7.689, 10.173], [6.963, 2.756, 8.802], [8.33, 3.206, 9.596], [1.729, 8.256, 16.369], [1.742, 6.793, 5.872], [5.081, 8.467, 10.487], [8.683, 5.002, 7.25], [8.981, 0.473, 11.575], [7.479, 4.612, 12.227], [6.549, 0.205, 15.874], [5.403, 3.307, 6.844], [3.148, 7.397, 8.048], [1.824, 9.548, 8.373], [3.17, 6.574, 6.644], [3.683, 3.306, 8.822], [4.172, 9.455, 9.439], [5.439, 9.193, 11.911], [1.574, 5.266, 18.951], [8.648, 5.657, 12.694], [3.375, 3.07, 10.422], [6.38, 7.743, 9.786], [0.199, 6.823, 6.394], [8.494, 9.266, 6.966], [4.538, 7.1, 5.915], [6.724, 8.22, 5.394], [4.57, 3.82, 11.238], [10.379, 3.281, 12.439], [7.877, 6.436, 7.028], [0.592, 8.653, 8.96], [3.27, 1.489, 10.749], [10.077, 9.801, 9.443], [9.023, 0.43, 9.978], [0.837, 7.445, 11.767], [6.092, 8.862, 13.394], [7.638, 0.006, 9.204], [8.818, 7.152, 13.243], [2.138, 6.828, 15.782], [3.407, 5.007, 6.895], [8.854, 4.558, 8.823], [1.573, 2.692, 18.887], [5.357, 8.448, 6.333], [2.924, 8.75, 17.358], [4.016, 9.436, 6.675], [4.421, 6.939, 10.767], [8.147, 7.855, 6.184], [7.968, 3.675, 6.564], [6.979, 1.038, 6.857], [7.304, 10.127, 7.677], [2.033, 0.256, 14.468], [5.767, 6.218, 10.023], [9.271, 2.567, 17.944], [4.506, 4.257, 7.811], [0.11, 7.644, 7.796], [5.345, 5.358, 8.724], [9.894, 7.936, 12.328], [3.329, 9.028, 8.123], [9.567, 7.525, 5.416], [6.842, 2.643, 7.192], [8.048, 3.421, 11.174], [1.606, 9.424, 15.247], [9.53, 7.058, 14.74], [9.372, 1.543, 16.656], [2.002, 3.775, 11.0], [10.458, 4.949, 16.815], [7.463, 8.028, 13.237], [1.13, 4.28, 12.28], [1.999, 8.393, 12.38], [2.38, 1.494, 15.445], [10.262, 3.578, 24.604], [3.403, 9.272, 19.232], [5.086, 8.014, 18.922], [10.26, 10.269, 23.078], [5.011, 9.15, 22.791], [8.521, 5.17, 18.944], [5.076, 6.644, 20.459], [5.01, 6.428, 22.592], [5.011, 3.899, 22.782], [6.759, 3.579, 24.601], [8.367, 0.064, 19.016], [8.51, 9.154, 22.786], [5.026, 1.421, 20.499], [6.76, 5.017, 23.072], [10.263, 6.385, 24.544], [10.258, 1.135, 24.555], [4.449, 5.365, 15.383], [1.51, 9.149, 22.787], [10.253, 5.27, 20.903], [3.29, 5.256, 20.964], [1.51, 7.676, 24.175], [3.316, 0.034, 20.956], [3.225, 3.973, 19.317], [8.512, 3.904, 22.79], [3.253, 0.053, 13.364], [8.412, 8.03, 18.694], [6.419, 10.172, 14.324], [6.738, 9.263, 19.146], [5.018, 1.178, 22.594], [8.511, 6.431, 22.589], [3.258, 8.825, 24.606], [6.699, 0.035, 20.948], [3.09, 7.736, 20.461], [6.986, 6.254, 15.96], [6.597, 4.074, 18.944], [1.511, 2.43, 24.18], [8.544, 6.662, 20.382], [5.01, 7.678, 24.178], [1.553, 10.267, 19.111], [6.91, 2.545, 20.291], [10.263, 5.015, 23.072], [3.261, 6.382, 24.547], [1.515, 6.426, 22.59], [10.259, 8.826, 24.602], [3.26, 10.263, 23.077], [10.113, 9.476, 18.763], [6.76, 6.385, 24.546], [6.761, 8.827, 24.604], [8.512, 1.183, 22.594], [1.472, 1.33, 20.456], [1.512, 3.897, 22.785], [10.141, 0.218, 17.166], [3.262, 3.576, 24.603], [3.262, 5.015, 23.073], [8.51, 7.681, 24.174], [5.012, 2.431, 24.176], [3.263, 1.134, 24.547], [8.54, 1.352, 20.522], [1.507, 1.176, 22.597], [6.739, 5.323, 20.875], [4.926, 5.288, 18.94], [6.761, 10.269, 23.079], [10.343, 3.971, 18.942], [10.226, 0.034, 20.886], [3.226, 3.598, 17.057], [8.511, 2.431, 24.181], [0.33, 8.097, 17.262], [10.153, 2.587, 20.5], [6.765, 1.136, 24.555], [6.799, 3.739, 17.115], [6.468, 9.51, 16.951], [1.443, 6.524, 20.525], [5.138, 7.122, 16.115], [9.231, 1.884, 13.343], [10.053, 2.27, 15.355], [6.782, 5.448, 10.941], [3.622, 1.603, 17.078], [7.765, 3.363, 13.586], [6.847, 7.824, 20.668], [5.377, 1.42, 15.995], [5.02, 7.94, 14.225], [4.846, 2.709, 18.859], [0.885, 0.653, 13.329], [9.114, 6.559, 16.67], [7.895, 1.106, 16.003], [1.932, 4.274, 13.703], [4.454, 3.231, 14.022], [1.926, 4.772, 15.757], [4.179, 4.891, 12.997], [3.234, 2.53, 20.773], [6.232, 5.072, 13.291], [6.206, 3.756, 15.131], [4.991, 0.073, 18.984], [10.431, 7.778, 20.17], [2.095, 10.467, 11.678]]}, "structure_after_r2SCAN": {"cell_angstrom": [10.5, 10.5, 30.0], "elements": "O O O O O O Si Si O Si Si O Si Si O O O Si O O O O O Si O Si O O O O O O Si O O Si Si Si O Si O O O O Si O O O Si O O Si Si Si O Si O O O Si O Si O O O Si O O O Si O O O Hf O Hf O O Hf O O O O O Hf Hf O O O O O O Hf O Hf O O O O Hf O O O O O O Hf Hf Hf Hf O O Hf O O O Hf Hf O O O Hf O O O Hf Hf Hf O Hf O O O Hf Hf O O Hf O O O O O Hf Po Po O O Po O O O O O O Po O O O Lu Po O O Lu O O Po", "tags": "01001011010111000000111110000110010111011001010100001110001000111111111121122112221212221211211211112221111212112222212221212222212112111211211111111111111111111111111", "positions_angstrom": [[6.141, 8.973, 7.69], [0.934, 5.856, 11.948], [9.391, 1.949, 9.45], [10.166, 5.298, 6.644], [1.043, 7.716, 10.152], [6.963, 2.756, 8.802], [8.332, 3.204, 9.586], [1.716, 8.398, 16.193], [1.742, 6.793, 5.872], [5.124, 8.465, 10.428], [8.683, 5.002, 7.25], [8.924, 0.483, 11.556], [7.517, 4.65, 12.194], [6.578, 0.274, 15.689], [5.403, 3.307, 6.844], [3.148, 7.397, 8.048], [1.824, 9.548, 8.373], [3.17, 6.574, 6.644], [3.683, 3.306, 8.822], [4.172, 9.455, 9.439], [5.452, 9.269, 11.802], [1.589, 5.328, 18.692], [8.688, 5.714, 12.631], [3.482, 3.034, 10.414], [6.423, 7.752, 9.734], [0.199, 6.823, 6.394], [8.494, 9.266, 6.966], [4.538, 7.1, 5.915], [6.724, 8.22, 5.394], [4.738, 3.722, 11.181], [10.437, 3.3, 12.273], [7.877, 6.436, 7.028], [0.592, 8.653, 8.96], [3.276, 1.47, 10.71], [10.077, 9.801, 9.443], [9.018, 0.426, 9.969], [0.916, 7.441, 11.737], [6.132, 8.916, 13.261], [7.638, 0.006, 9.204], [8.857, 7.226, 13.136], [2.247, 6.972, 15.69], [3.407, 5.007, 6.895], [8.854, 4.558, 8.823], [1.558, 2.746, 18.657], [5.357, 8.448, 6.333], [2.945, 9.062, 17.054], [4.016, 9.436, 6.675], [4.484, 6.944, 10.755], [8.147, 7.855, 6.184], [7.968, 3.675, 6.564], [6.979, 1.038, 6.857], [7.304, 10.127, 7.677], [1.991, 0.276, 14.289], [5.819, 6.227, 9.991], [9.275, 2.584, 17.769], [4.506, 4.257, 7.811], [0.11, 7.644, 7.796], [5.345, 5.358, 8.724], [9.973, 7.978, 12.245], [3.329, 9.028, 8.123], [9.567, 7.525, 5.416], [6.842, 2.643, 7.192], [8.062, 3.414, 11.168], [1.419, 9.459, 15.007], [9.482, 7.176, 14.659], [9.404, 1.583, 16.468], [2.196, 3.827, 11.071], [10.439, 5.002, 16.677], [7.502, 8.1, 13.052], [1.186, 4.298, 12.258], [2.104, 8.327, 12.366], [2.343, 1.462, 15.315], [10.234, 3.619, 24.354], [3.383, 9.353, 18.997], [5.046, 8.083, 18.68], [10.233, 10.309, 22.829], [4.983, 9.191, 22.542], [8.507, 5.246, 18.72], [5.033, 6.7, 20.21], [4.982, 6.469, 22.342], [4.984, 3.94, 22.532], [6.731, 3.62, 24.352], [8.344, 0.104, 18.787], [8.483, 9.194, 22.536], [5.026, 1.468, 20.27], [6.733, 5.058, 22.822], [10.235, 6.425, 24.294], [10.231, 1.176, 24.306], [4.435, 5.406, 15.249], [1.482, 9.19, 22.537], [10.246, 5.298, 20.65], [3.27, 5.307, 20.719], [1.482, 7.717, 23.926], [3.317, 0.078, 20.713], [3.215, 4.014, 19.09], [8.484, 3.944, 22.54], [3.311, 0.02, 13.321], [8.402, 8.063, 18.43], [6.459, 10.245, 14.147], [6.718, 9.324, 18.893], [4.991, 1.218, 22.345], [8.483, 6.472, 22.34], [3.23, 8.865, 24.356], [6.665, 0.073, 20.695], [3.043, 7.781, 20.173], [6.954, 6.378, 15.907], [6.564, 4.128, 18.764], [1.483, 2.47, 23.931], [8.52, 6.711, 20.162], [4.982, 7.718, 23.929], [1.534, 10.332, 18.912], [6.911, 2.595, 20.096], [10.235, 5.056, 22.823], [3.234, 6.423, 24.298], [1.487, 6.467, 22.34], [10.231, 8.867, 24.353], [3.233, 10.304, 22.828], [10.101, 9.527, 18.57], [6.732, 6.426, 24.297], [6.733, 8.868, 24.355], [8.484, 1.224, 22.345], [1.442, 1.4, 20.228], [1.485, 3.937, 22.536], [10.15, 0.245, 16.971], [3.234, 3.617, 24.353], [3.234, 5.055, 22.823], [8.482, 7.722, 23.924], [4.984, 2.472, 23.927], [3.236, 1.175, 24.297], [8.534, 1.41, 20.278], [1.479, 1.217, 22.348], [6.703, 5.371, 20.633], [4.902, 5.367, 18.682], [6.733, 10.31, 22.83], [10.337, 4.029, 18.7], [10.192, 0.069, 20.641], [3.247, 3.617, 16.865], [8.483, 2.471, 23.931], [0.382, 8.147, 17.146], [10.146, 2.624, 20.285], [6.737, 1.177, 24.305], [6.9, 3.788, 16.96], [6.478, 9.568, 16.748], [1.417, 6.566, 20.28], [5.079, 7.166, 15.946], [9.266, 1.956, 13.202], [10.119, 2.294, 15.194], [6.86, 5.459, 10.871], [3.636, 1.641, 16.851], [7.823, 3.45, 13.549], [6.82, 7.863, 20.401], [5.419, 1.481, 15.841], [5.076, 7.983, 14.087], [4.861, 2.784, 18.674], [0.957, 0.698, 13.062], [9.052, 6.605, 16.556], [7.933, 1.155, 15.803], [1.922, 4.315, 13.702], [4.486, 3.172, 13.924], [1.949, 4.903, 15.698], [4.212, 4.805, 12.872], [3.212, 2.574, 20.541], [6.224, 5.142, 13.197], [6.222, 3.793, 15.014], [4.962, 0.152, 18.726], [10.383, 7.811, 19.975], [2.274, 10.355, 11.585]]}, "run_times": ["melt and quench of 2 cells with the learned potential PET-MAD, 64 runs (167 atoms): 2,198 to 5,566 s each on 4 vCPUs (AMD EPYC, Intel Xeon).", "r²SCAN relaxation, 126 runs (167 atoms): 464 to 2,508 s each on 16 vCPUs (AMD EPYC, Intel Xeon).", "HSE06 single point, 4 runs (167 atoms): 649 to 1,400 s each on 16 vCPUs (AMD EPYC, Intel Xeon)."]}